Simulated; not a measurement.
{"series": "The ions of MnCp₂₋ₙ(OH)ₙ, in the gas", "what_changes": "the number of Cp ligands that OH replaces, n", "about": "These values are gathered from the members' own records, and the series may have further members that aren't given here. A pair of members is compared in the methods that have both. The methods disagree on it if two put it in opposite orders, each by more than any stated margin, and it's otherwise too close to tell if one is within that margin. Signs are counted likewise. A percentage is null where the mean size is within the margin. Agreement between methods doesn't show that they're right.", "quantities": [{"quantity": "the vertical ionisation energy, in eV", "methods_and_checks": ["Single points in PySCF, in a triple-zeta basis with diffuse functions (quadruple zeta for CCSD(T)), on ωB97X-D3(BJ) structures, with a shared spin–orbit shift and, unless the value is vertical, zero-point energy. A member may never have been made. The check that follows covers only the members that are marked as within it. On 24 measured vertical ionisation energies of transition metals' compounds (d⁰ and d¹⁰ halides and oxides, metallocenes and two carbonyls), ωB97M-V is off by a mean of 0.22 eV (2.3%), which passes the limit of 5% that was set beforehand, as do its trends."], "members": [{"member": "MnCp2", "note": "It's within the check. ωB97M-V's vertical ionisation energy is 0.64 eV (9%) below the measured value that our check had for this molecule. Either may be at fault. The methods disagree on the spin of MnCp2: the sextet is lower in PBE0-D3(BJ) and B2GP-PLYP-D3(BJ), by up to 0.29 eV. The relaxed MnCp2 is taken as the doublet in every method. Its own record has more doubts.", "ωB97M-V": 6.27, "PBE0-D3(BJ)": 5.9, "r²SCAN-D4": 5.8, "B2GP-PLYP-D3(BJ)": 5.78}, {"member": "MnCp(OH)", "note": "In ωB97M-V, MnCp(OH)⁺ at the neutral's structure is a mixture of spins (⟨S²⟩ is 6.50, against 6.00 for a pure quintet), and no energy is corrected for that.", "ωB97M-V": 8.01, "PBE0-D3(BJ)": 7.84, "r²SCAN-D4": 7.55, "B2GP-PLYP-D3(BJ)": 8.17, "CCSD(T)": 8.1}, {"member": "Mn(OH)2", "note": "In the reference determinant of CCSD(T), Mn(OH)2⁺ at the neutral's structure is a mixture of spins (⟨S²⟩ is 6.61, against 6.00 for a pure quintet), which makes CCSD(T) and B2GP-PLYP-D3(BJ) less sure.", "ωB97M-V": 9.95, "PBE0-D3(BJ)": 9.7, "r²SCAN-D4": 9.35, "B2GP-PLYP-D3(BJ)": 10.08, "CCSD(T)": 10.12}], "agreement": {"margin": 0.05, "all methods": {"on_each_member's_sign": {"agree": 3, "disagree": 0}, "on_each_pair's_order": {"agree": 3, "disagree": 0}}, "PBE0-D3(BJ) against ωB97M-V": {"on_each_member's_sign": {"agree": 3, "disagree": 0}, "on_each_pair's_order": {"agree": 3, "disagree": 0}, "mean_difference": -0.263, "mean_absolute_difference_as_percent_of_the_mean_size": 3.3, "mean_absolute_difference_in_changes_between_members_as_percent_of_their_mean_size": 5.4}, "r²SCAN-D4 against ωB97M-V": {"on_each_member's_sign": {"agree": 3, "disagree": 0}, "on_each_pair's_order": {"agree": 3, "disagree": 0}, "mean_difference": -0.51, "mean_absolute_difference_as_percent_of_the_mean_size": 6.3, "mean_absolute_difference_in_changes_between_members_as_percent_of_their_mean_size": 3.8}, "B2GP-PLYP-D3(BJ) against ωB97M-V": {"on_each_member's_sign": {"agree": 3, "disagree": 0}, "on_each_pair's_order": {"agree": 3, "disagree": 0}, "mean_difference": -0.0667, "mean_absolute_difference_as_percent_of_the_mean_size": 3.2, "mean_absolute_difference_in_changes_between_members_as_percent_of_their_mean_size": 17.7}, "CCSD(T) against ωB97M-V": {"on_each_member's_sign": {"agree": 2, "disagree": 0}, "on_each_pair's_order": {"agree": 1, "disagree": 0}, "mean_difference": 0.13, "mean_absolute_difference_as_percent_of_the_mean_size": 1.4, "mean_absolute_difference_in_changes_between_members_as_percent_of_their_mean_size": 4.1}}}, {"quantity": "the adiabatic ionisation energy, in eV", "methods_and_checks": ["Single points in PySCF, in a triple-zeta basis with diffuse functions (quadruple zeta for CCSD(T)), on ωB97X-D3(BJ) structures, with a shared spin–orbit shift and, unless the value is vertical, zero-point energy. A member may never have been made. Each ion has the lowest form that any start reached. Other isomers weren't searched for, and may lie lower. The check that follows covers only the members that are marked as within it. On 23 measured adiabatic ionisation energies of transition metals' compounds (small oxides, carbonyls, Cp compounds and three monofluorides), ωB97M-V is off by a mean of 0.22 eV (2.9%), which passes the limit of 5% that was set beforehand, as do its trends."], "members": [{"member": "MnCp2", "note": "It's within the check. The methods disagree on the spin of MnCp2: the sextet is lower in PBE0-D3(BJ) and B2GP-PLYP-D3(BJ), by up to 0.29 eV. The relaxed MnCp2 is taken as the doublet in every method.", "ωB97M-V": 6.28, "PBE0-D3(BJ)": 5.92, "r²SCAN-D4": 5.81, "B2GP-PLYP-D3(BJ)": 5.79, "CCSD(T)": 6.1}, {"member": "MnCp(OH)", "note": "In the reference determinant of B2GP-PLYP-D3(BJ), MnCp(OH)⁺ is a mixture of spins (⟨S²⟩ is 6.64, against 6.00 for a pure quintet), which makes B2GP-PLYP-D3(BJ) less sure.", "ωB97M-V": 7.77, "PBE0-D3(BJ)": 7.63, "r²SCAN-D4": 7.34, "B2GP-PLYP-D3(BJ)": 7.98, "CCSD(T)": 7.84}, {"member": "Mn(OH)2", "ωB97M-V": 9.26, "PBE0-D3(BJ)": 9.16, "r²SCAN-D4": 8.8, "B2GP-PLYP-D3(BJ)": 9.44, "CCSD(T)": 9.41}], "agreement": {"margin": 0.05, "all methods": {"on_each_member's_sign": {"agree": 3, "disagree": 0}, "on_each_pair's_order": {"agree": 3, "disagree": 0}}, "PBE0-D3(BJ) against ωB97M-V": {"on_each_member's_sign": {"agree": 3, "disagree": 0}, "on_each_pair's_order": {"agree": 3, "disagree": 0}, "mean_difference": -0.2, "mean_absolute_difference_as_percent_of_the_mean_size": 2.6, "mean_absolute_difference_in_changes_between_members_as_percent_of_their_mean_size": 8.7}, "r²SCAN-D4 against ωB97M-V": {"on_each_member's_sign": {"agree": 3, "disagree": 0}, "on_each_pair's_order": {"agree": 3, "disagree": 0}, "mean_difference": -0.453, "mean_absolute_difference_as_percent_of_the_mean_size": 5.8, "mean_absolute_difference_in_changes_between_members_as_percent_of_their_mean_size": 1.3}, "B2GP-PLYP-D3(BJ) against ωB97M-V": {"on_each_member's_sign": {"agree": 3, "disagree": 0}, "on_each_pair's_order": {"agree": 3, "disagree": 0}, "mean_difference": -0.0333, "mean_absolute_difference_as_percent_of_the_mean_size": 3.8, "mean_absolute_difference_in_changes_between_members_as_percent_of_their_mean_size": 23.5}, "CCSD(T) against ωB97M-V": {"on_each_member's_sign": {"agree": 3, "disagree": 0}, "on_each_pair's_order": {"agree": 3, "disagree": 0}, "mean_difference": 0.0133, "mean_absolute_difference_as_percent_of_the_mean_size": 1.7, "mean_absolute_difference_in_changes_between_members_as_percent_of_their_mean_size": 11.1}}}, {"quantity": "the adiabatic electron affinity, in eV", "methods_and_checks": ["Single points in PySCF, in a triple-zeta basis with diffuse functions (quadruple zeta for CCSD(T)), on ωB97X-D3(BJ) structures, with a shared spin–orbit shift and, unless the value is vertical, zero-point energy. A member may never have been made. Each ion has the lowest form that any start reached. Other isomers weren't searched for, and may lie lower. The check that follows covers only the members that are marked as within it. On 36 measured adiabatic electron affinities of transition metals' compounds (mostly oxides and carbonyls, with only two halides), ωB97M-V is off by a mean of 0.20 eV (9.8%), which passes the limit of 12% that was set beforehand, as do its trends."], "members": [{"member": "MnCp2", "note": "The methods disagree on the spin of MnCp2: the sextet is lower in PBE0-D3(BJ) and B2GP-PLYP-D3(BJ), by up to 0.29 eV. The relaxed MnCp2 is taken as the doublet in every method. ωB97M-V is 0.59 eV from CCSD(T) for this value, so the main value is unsure. Its own record has more doubts.", "ωB97M-V": 0.33, "PBE0-D3(BJ)": 0.42, "r²SCAN-D4": 0.72, "B2GP-PLYP-D3(BJ)": 1.32, "CCSD(T)": 0.92}, {"member": "MnCp(OH)", "note": "In the reference determinant of CCSD(T), MnCp(OH)⁻ is a mixture of spins (⟨S²⟩ is 6.74, against 6.00 for a pure quintet), which makes CCSD(T) and B2GP-PLYP-D3(BJ) less sure.", "ωB97M-V": 0.39, "PBE0-D3(BJ)": 0.27, "r²SCAN-D4": 0.31, "B2GP-PLYP-D3(BJ)": 0.21, "CCSD(T)": 0.26}, {"member": "Mn(OH)2", "note": "In the reference determinant of CCSD(T), Mn(OH)2⁻ is a mixture of spins (⟨S²⟩ is 6.59, against 6.00 for a pure quintet), which makes CCSD(T) and B2GP-PLYP-D3(BJ) less sure.", "ωB97M-V": 0.86, "PBE0-D3(BJ)": 0.67, "r²SCAN-D4": 0.7, "B2GP-PLYP-D3(BJ)": 0.6, "CCSD(T)": 0.69}], "agreement": {"margin": 0.05, "all methods": {"on_each_member's_sign": {"agree": 3, "disagree": 0}, "on_each_pair's_order": {"agree": 1, "disagree": 2}}, "PBE0-D3(BJ) against ωB97M-V": {"on_each_member's_sign": {"agree": 3, "disagree": 0}, "on_each_pair's_order": {"agree": 2, "disagree": 1}, "mean_difference": -0.0733, "mean_absolute_difference_as_percent_of_the_mean_size": 25.3, "mean_absolute_difference_in_changes_between_members_as_percent_of_their_mean_size": 52.8}, "r²SCAN-D4 against ωB97M-V": {"on_each_member's_sign": {"agree": 3, "disagree": 0}, "on_each_pair's_order": {"agree": 1, "disagree": 1, "too_close_to_tell": 1}, "mean_difference": 0.05, "mean_absolute_difference_as_percent_of_the_mean_size": 39.9, "mean_absolute_difference_in_changes_between_members_as_percent_of_their_mean_size": 103.8}, "B2GP-PLYP-D3(BJ) against ωB97M-V": {"on_each_member's_sign": {"agree": 3, "disagree": 0}, "on_each_pair's_order": {"agree": 1, "disagree": 2}, "mean_difference": 0.183, "mean_absolute_difference_as_percent_of_the_mean_size": 90.5, "mean_absolute_difference_in_changes_between_members_as_percent_of_their_mean_size": 235.8}, "CCSD(T) against ωB97M-V": {"on_each_member's_sign": {"agree": 3, "disagree": 0}, "on_each_pair's_order": {"agree": 1, "disagree": 2}, "mean_difference": 0.0967, "mean_absolute_difference_as_percent_of_the_mean_size": 56.3, "mean_absolute_difference_in_changes_between_members_as_percent_of_their_mean_size": 143.4}}}, {"quantity": "the peak of the total cross section for ionisation by electrons, in Å²", "methods_and_checks": ["The binary-encounter-Bethe (BEB) model, on PySCF's Hartree–Fock orbitals with its threshold moved to DFT's ionisation energy, or on G₀W₀'s levels from ωB97X-D3(BJ). Both have core potentials beyond Ne. On 1 measured peak cross section of a transition metal's compound, BEB on Hartree–Fock's levels is off by 0.30 Å² (2.0%), but that is too few to judge."], "members": [{"member": "MnCp2", "note": "The methods disagree on the spin of MnCp2: the sextet is lower in PBE0-D3(BJ) and B2GP-PLYP-D3(BJ), by up to 0.29 eV. The relaxed MnCp2 is taken as the doublet in every method.", "BEB on Hartree–Fock's levels": 24.7, "BEB on G₀W₀'s levels": 29.3}, {"member": "MnCp(OH)", "BEB on Hartree–Fock's levels": 15.5, "BEB on G₀W₀'s levels": 17.6}, {"member": "Mn(OH)2", "BEB on Hartree–Fock's levels": 6.87, "BEB on G₀W₀'s levels": 8.13}], "agreement": {"BEB on G₀W₀'s levels against BEB on Hartree–Fock's levels": {"on_each_member's_sign": {"agree": 3, "disagree": 0}, "on_each_pair's_order": {"agree": 3, "disagree": 0}, "mean_difference": 2.65, "mean_absolute_difference_as_percent_of_the_mean_size": 16.9, "mean_absolute_difference_in_changes_between_members_as_percent_of_their_mean_size": 18.7}}}, {"quantity": "the mean static electronic polarisability, in Å³", "methods_and_checks": ["ωB97M-V without its VV10 term, in PySCF, with all electrons in x2c-TZVPPall and diffuse functions. The polarisability is the electronic part alone, from the dipole in small static fields. The check that follows covers only the members that are marked as within it. On 16 measured polarisabilities (of hydrides, halides, three metallocenes and OsO4), ωB97M-V is off by a mean of 0.31 Å³ (3.6%), which passes the limit of 6% that was set beforehand, as do its trends."], "members": [{"member": "MnCp2", "note": "The methods disagree on the spin of MnCp2: the sextet is lower in PBE0-D3(BJ) and B2GP-PLYP-D3(BJ), by up to 0.29 eV. The relaxed MnCp2 is taken as the doublet in every method.", "ωB97M-V": 18.4}, {"member": "MnCp(OH)", "ωB97M-V": 12.5}, {"member": "Mn(OH)2", "ωB97M-V": 5.52}]}]}